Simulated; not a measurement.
{"formula": "NdB4", "space_group": "P4/mbm", "property": "relaxed structure and ground state", "method": {"name": "B3LYP", "program": "our DFT code", "in_general": "The crystal is relaxed with density functional theory in our DFT code, a plane-wave PAW code, using B3LYP, a hybrid functional that was fitted to molecules, with a fifth of exact exchange, with spin. DFT starts from a learned potential's guess (PET-MAD or PET-OMat) where that lies near the starting structure, and from the starting structure too where the guess goes far. A few collinear magnetic orders are tried wherever a moment survives, and the relaxation keeps the starting symmetry unless such an order lowers it. All this is at 0 K, for perfectly ordered crystals, without zero-point energy, spin–orbit coupling, a Hubbard U or long-range dispersion forces. Here r²SCAN relaxes each crystal first and searches its magnetic orders. B3LYP then relaxes it again on a coarser k-mesh, and its energy is corrected to the usual mesh by the change that r²SCAN shows between the two. In HSE06, where we tested it, that leaves an error of about 2 meV per atom in an insulator, and up to 20 in a metal. Where both functionals give a crystal no moments and a gap of over 0.15 eV, and r²SCAN shows that the coarser mesh displaces its structure, that is corrected in the same way.", "caveats": ["Holding 4f in the core can leave false steps in formation energy against La and Lu, which keep it in the valence. We haven't measured them in B3LYP. A frozen 4f shell overstates the lanthanides' contraction. In our r²SCAN tests against measured cells, insulators' volumes were typically 2% too large with Pr or Nd and 1 to 2% too small with Dy to Tm, against 0.5% too large with Y, La or Lu.", "Our PAW files hold the 4f electrons of Nd in the core, as those of a trivalent ion, so its 4f moments and levels are left out unless a method treats that shell by name."]}, "notes": ["Nd is calculated as trivalent, with its 4f electrons held in the core, so their moment and levels are left out. Its PAW file is pslibrary's, regenerated by Quantum ESPRESSO 7.5's atomic code with an added f projector that was set by agreement with VASP.", "Holding 4f in the core can leave false steps in formation energy against La and Lu, which keep it in the valence. We haven't measured them in B3LYP. A frozen 4f shell overstates the lanthanides' contraction. In our r²SCAN tests against measured cells, insulators' volumes were typically 2% too large with Pr or Nd and 1 to 2% too small with Dy to Tm, against 0.5% too large with Y, La or Lu.", "B3LYP began from r²SCAN's result, and ran on a coarser k-mesh. Its energy is corrected to the usual mesh by the change that r²SCAN shows between the two, which in a metal leaves it uncertain by 5 to 20 meV per atom."], "structure": {"cell": {"a": 7.255, "c": 4.145}, "sites": [["Nd", "4g", 0.1807, 0.6807, 0], ["B", "4e", 0, 0, 0.2063], ["B", "4h", 0.4116, 0.9116, 0.5], ["B", "8j", 0.0388, 0.173, 0.5]], "relaxed_in": "B3LYP", "starting_structure": "a measured one from the Crystallography Open Database", "before_relaxation": {"space_group": "P4/mbm", "cell": {"a": 7.178, "c": 4.1}, "sites": [["Nd", "4g", 0.1831, 0.6831, 0], ["B", "4e", 0, 0, 0.2053], ["B", "4h", 0.4114, 0.9114, 0.5], ["B", "8j", 0.0392, 0.1749, 0.5]]}}, "values": {"volume_Å3_per_atom": 10.91, "density_g_per_cm3": 5.71, "formation_energy_eV_per_atom": -0.574, "band_gap_eV": 0.0, "magnetic_order_without_4f_moments": "none"}, "measured": ["Measured at an unlisted temperature: a = 7.178 Å and c = 4.100 Å (Journal of Alloys and Compounds 316, 4, 2001; COD 1511491). The relaxed volume is 3.3% larger. In the measured cell, the relaxed fractional coordinates put every atom within 0.03 Å of its measured place."], "notes_on_the_results": {"notes": ["Relaxed NdB₄: space group P4/mbm, 20 atoms in the primitive cell, 10.91 Å³ per atom, 5.71 g/cm³", "Neighbours: Nd has 18 B at 2.80 to 3.15 Å and 5 Nd (1 at 3.71 and 4 at 3.76 Å). B1 has 5 B (1 at 1.71 and 4 at 1.77 Å) and 4 Nd at 2.80 Å. B2 has 3 B (2 at 1.77 and 1 at 1.81 Å) and 6 Nd (4 at 2.93 and 2 at 3.15 Å). B3 has 5 B (3 at 1.77 and 2 at 1.82 Å) and 4 Nd (2 at 2.82 and 2 at 2.90 Å).", "Formation energy: −0.574 eV per atom, from double hcp Nd (space group P6_3/mmc) and α-rhombohedral B (space group R-3m).", "Magnetism: no moments. Nd's 4f moment is left out, since its 4f electrons are held in the core.", "r²SCAN had relaxed the crystal to 10.80 Å³ per atom.", "Band gap (B3LYP): none, so it is a metal."]}, "run_times": {"this_calculation": ["The learned potential PET-OMat, first guess at the structure, which DFT may not use (20 atoms): 8 s on 4 vCPUs (AMD EPYC).", "Our DFT code, r²SCAN single point, 4 runs (20 atoms): from 4 s (54 k-points) to 12 s (160 k-points, spin-polarised, light settings) on 4 vCPUs (AMD EPYC), summing to 36 s.", "Our DFT code, r²SCAN single point, 2 runs (20 atoms, 400 k-points): 6 to 9 s each on 16 vCPUs (AMD EPYC).", "Our DFT code, r²SCAN relaxation (20 atoms, 180 k-points, 6 steps): 8 s on 16 vCPUs (AMD EPYC).", "Our DFT code, B3LYP relaxation (20 atoms, 54 k-points, 5 steps): 4.3 min on 16 vCPUs (Intel Xeon).", "Together these used 78 vCPU-minutes."]}}